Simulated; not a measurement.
{"formula": "Zn3PAt3", "space_group": "Pm", "property": "effective masses", "method": {"name": "r²SCAN+rVV10 without spin–orbit coupling or phonons, as the bare bands' conductivity masses, averaged over each edge's carriers at 300 K", "program": "The DFT code and BoltzTraP2 26.3.1", "known_error": "Without spin–orbit coupling, masses in compounds of Tl, Pb, Bi, Po or At can be far off, and in our tests on two lead chalcogenides were about four times the measured ones or more."}, "notes": ["A carrier's mass is the harmonic mean over directions.", "The distance to the next band is the least at one k-point, among the states within 0.1 eV of the edge.", "Spin–orbit coupling on its heavy atoms can change the masses markedly.", "The remaining notes are on the crystal's structure and ground state.", "Nearly all the compounds of At from which the hull is built are copies of like elements' compounds, so a missing competing phase is likelier than usual.", "Spin–orbit coupling, left out unless a result names it, is strong in At. In our r²SCAN tests it raised four astatides' formation energies by 0.2 eV per At atom, lowered KAtF₄'s by as much, and narrowed the astatides' gaps by up to 0.9 eV.", "The gap in r²SCAN+rVV10 is typically 20 to 30% too narrow, by our tests.", "With spin–orbit coupling a gap in r²SCAN+rVV10 is usually too narrow, so it needn't be nearer the real one than the gap without."], "structure": {"cell": {"a": 7.001, "b": 4.17, "c": 7.437, "beta": 90.14}, "sites": [["Zn", "1a", 0, 0, 0], ["Zn", "1a", 0.4478, 0, 0.7413], ["Zn", "1b", 0.0283, 0.5, 0.6092], ["P", "1a", 0.1205, 0, 0.7136], ["At", "1a", 0.62, 0, 0.0656], ["At", "1b", 0.1342, 0.5, 0.221], ["At", "1b", 0.6224, 0.5, 0.547]], "relaxed_in": "r²SCAN+rVV10", "starting_structure": "a guess, made by putting other elements into another crystal's structure, with its cell estimated from like compounds, by learned potentials and a fit to DFT's volumes"}, "values": {"electron_mass_mₑ": 0.14, "electron_masses_by_direction_mₑ": {"at 20° from the normal to the ab plane": 0.13, "across that direction": 0.14}, "electron_density_of_states_mass_mₑ": 0.13, "effective_density_of_conduction_states_at_300_K_per_cm3": 1.2e+18, "conduction_bottom_at": "Γ", "distance_to_the_next_conduction_band_eV": 0.7, "hole_mass_mₑ": 0.88, "hole_masses_by_direction_mₑ": {"along b": 0.39, "at 11° from a": 2.1, "at 11° from the normal to the ab plane": 2.6}, "hole_density_of_states_mass_mₑ": 1.3, "effective_density_of_valence_states_at_300_K_per_cm3": 3.7e+19, "valence_top_at": "Γ", "distance_to_the_next_valence_band_eV": 0.06}, "ground_state": {"method": "r²SCAN+rVV10", "program": "dft", "energy_above_hull_meV_per_atom": 4, "magnetic_order": "none"}, "run_times": {"this_property": ["r²SCAN+rVV10 single point with band energies (7 atoms, 48 k-points, bands at 72 k-points): 86 s on 4 vCPUs (Intel Xeon).", "r²SCAN+rVV10 single point with band energies, 5 runs (7 atoms, 48 k-points): from 26 s (bands at 138 k-points) to 43 s (bands at 256 k-points) on 16 vCPUs (Intel Xeon), summing to 3.2 min.", "BoltzTraP2, band interpolation and Boltzmann transport (7 atoms, 5 bands, 656 irreducible k-points): 37 s on 4 vCPUs (AMD EPYC).", "Together these used 59 vCPU-minutes."]}}